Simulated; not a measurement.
{"property": "core-level binding energies and their shifts (XPS)", "surface": "bare Si₀.₅Ge₀.₅(100), with buckled dimers (p(2×2))", "species": "NH3 (ammonia), adsorbed whole. Its N is bonded to 1 Si of the surface.", "structure_from": "r²SCAN+rVV10 in our DFT code relaxed it, after a search with a learned potential. It's the lowest structure found in which the adsorbate stays whole, and its reactions, which may lead lower, weren't searched for. In that functional it lies at -1.58 eV from the clean slab and the free adsorbate.", "series": ["Core levels after adsorption of the hydrides of C, N, O and F on bare Si₀.₅Ge₀.₅(100), with buckled dimers (p(2×2)), changing the element", "Core levels after adsorption of the hydrides of group 15 on bare Si₀.₅Ge₀.₅(100), with buckled dimers (p(2×2)), changing the element", "Core levels after adsorption of NHx on bare Si₀.₅Ge₀.₅(100), with buckled dimers (p(2×2)), changing the number of H", "Core levels after adsorption of NH3 on the bare (100) faces of group IV, changing the crystal", "Core levels after adsorption of NH3 on Si₀.₅Ge₀.₅(100), changing how the surface is ended"], "slab": "The slab was cut from the bulk crystal, with 7 atomic layers and an H-capped back. The lowest 2 layers and their H are held. Here its cell has 28 Si, 28 Ge, 19 H and N in all, on 1.22 nm², which makes 0.82 of the added species per nm². The alloy is one random arrangement, with each layer half Ge and every dimer Si–Ge, whereas Ge gathers at a real face.", "definition": "A binding energy is the energy that takes one electron out of that atom's core shell, with the other electrons relaxed and the nuclei held, as in the main line of an X-ray photoelectron spectrum (XPS). It counts from the clean face's vacuum level, with the substrate's own lines held where they are on the clean face, as spectra are aligned in practice. A measured spectrum counts from the sample's Fermi level, and so lies several eV lower, so it's the distances between the lines here, the substrate's included, that compare with one. A shift is this line less the other, so that a positive one is a higher binding energy. Its initial-state part is the change in the depth of the shell's Kohn–Sham level without a hole, and its final-state part is the rest, which is negative where the hole is better screened. Satellites, multiplets and vibrations are left out.", "method": "Plane-wave PAW DFT in VASP 6.6.1, in r²SCAN, HSE06 and PBEsol, all on that one structure, with a cutoff of 450 eV, real-space projectors, Gaussian smearing of 0.05 eV, a shifted 2×2 mesh, and the Coulomb kernel cut off across the vacuum. The PAW files are Si_GW, Ge_d, H and N_GW. Each energy is the difference of two self-consistent total energies, with and without the hole (ΔSCF). The hole is spherical and has no spin, and the rest of the core is frozen. The runs have no spin. The electron leaves the slab. Our own classical correction turns the thin slab, with a hole in every cell, into a thick solid with one hole. It treats the hole as a charge in a layered dielectric (after Komsa and Pasquarello, Phys. Rev. Lett. 110, 095505, 2013), whose permittivity is the slab's own answer to a field in r²SCAN. With a hole the bands' fillings are held, with few or no empty bands, so VASP's warnings of too few bands and of their order are expected. The energy is minimised until a step gains under 3 meV, or for at most 16 steps (twice, if those still gain over 30), in PBEsol from the ground state's orbitals, and then in each other functional from the last one's. That aims at the state which grows out of the ground state, though where the hole pulls an empty level down, electrons can drift into it. Ge's 3d shell is in the valence, so a hole in its 3p shell stands in for one in 3d. HSE06 took one point of that mesh, plus r²SCAN's change from there to the whole mesh. Charges are Bader's, from critic2, and count the hole's own. They're only a rough guide to a shift, since a hole makes its atom's basin swell, and the border between two atoms of one element moves easily. So a species' gain of Bader electrons overstates what the hole draws from the slab, most of all where its atom is bonded to the surface. A bond here is a distance within about 0.4 Å of the sum of two covalent radii.", "scale": "The calculation gives only differences, so each functional is made to match one measured line of each element, which no shift depends on: N 1s at 405.52 eV in NH3 gas (as given by Jana and Herbert, 2023); Si 2p3/2 at 107.1 eV in SiH4 gas (our estimate from the 107.3 eV that Ozaki et al., 2016 give for Si 2p, which we take for the doublet's centre); Ge 3d5/2 at 36.85 eV in GeH4 gas (our estimate from the unresolved doublet's 36.9 eV in Perry and Jolly, 1973, on a later calibration).", "known_errors": "Our lab check was on bare and ended faces of Si, Ge, diamond and SiC, small organic molecules on Si and Ge, and bare III–V faces. r²SCAN missed 31 measured shifts between two lines of one element in one sample by 0.12 eV on average, or 25% of their mean size (HSE06 by 0.12 eV and PBEsol by 0.14 eV), and by 0.6 at most, and had the right sign in 24 of the 25 of 0.2 eV or more. It missed 6 distances between lines of unlike elements by 0.17 eV on average, or 0.06% (HSE06 by 0.16 eV and PBEsol by 0.24 eV), and by 0.3 at most. In a change of those from one species or surface to another it missed by 0.23 eV, or 25% of the changes' mean size. That met our own marks. On the molecules by which we chose the PAW files, r²SCAN's shifts differed on average from those of all-electron PySCF, whose whole core relaxes, by 0.04 eV for N (1%; 8 molecules; 0.02 eV in the final-state part alone), 0.18 eV for Si (7%; 6 molecules; 0.11 eV in the final-state part alone) and 0.04 eV for Ge (1%; 5 molecules; 0.10 eV in the final-state part alone). In tests on a few insulators and semiconductors, a line moved by 0.03 eV on average and 0.16 at most with the holes twice as far apart, at the same coverage (21 holes, in PBEsol); by 0.03 eV on average and 0.10 at most with a thicker slab (9 holes, in PBEsol); by 0.01 eV on average and 0.08 at most with a finer k-mesh (15 holes, in PBEsol); by 0.03 eV on average and 0.13 at most with a cutoff of 600 eV and exact projectors (9 holes, in r²SCAN). Between our thin slabs of one compound, the distance of the substrate's own lines from each other varies by up to about 0.4 eV (0.7 in SrTiO₃). No shift of a surface species from a free molecule was checked against measurements, and such a one also has the error of the face's vacuum level. The lines are for this coverage, and include the field of the species in the other cells. In three PBEsol tests outside metals, a quarter of the coverage moved a line by 0.14 to 0.37 eV, or 14 to 27% of the species' change to the vacuum level. A line also depends on its structure: bonds 0.02 Å shorter moved one molecule's Hf 4f by 0.22 eV.", "substrate": {"about": "Its own lines are of a hole on one atom near the clean slab's middle, which is only 4 Å under its outermost atoms, moved by their initial-state shifts to the mean of that element's atoms there.", "binding_energy_eV": {"Si 2p3/2": {"r²SCAN": 104.21, "HSE06": 104.23, "PBEsol": 104.29}, "Ge 3d5/2": {"r²SCAN": 33.92, "HSE06": 33.94, "PBEsol": 33.93}}, "standard_deviation_of_those_atoms'_levels_in_r²SCAN_eV": {"Si": 0.13, "Ge": 0.08}, "electronic_permittivity_in_the_slab's_middle_in_r²SCAN": 14.0, "change_of_the_vacuum_level_from_the_clean_face's_in_r²SCAN_eV": -0.78}, "lines": [{"line": "N 1s", "atom": "N1", "which_is": "N in NH3, bonded to 3 H, and to Si of the surface", "atoms_like_it_with_itself": 1, "bond_lengths_ang": {"H": [1.02, 1.02, 1.02], "surface Si": [1.96]}, "height_over_the_clean_face's_outermost_heavy_atom_ang": 1.0, "binding_energy_eV": {"r²SCAN": 406.75, "HSE06": 406.72, "PBEsol": 406.52}, "shifts": [{"from": "free NH3's N bonded to 3 H", "eV": {"r²SCAN": 1.23, "HSE06": 1.2, "PBEsol": 1.0}, "initial-state_part_in_r²SCAN_eV": 4.19, "final-state_part_in_r²SCAN_eV": -2.96}], "in_r²SCAN": {"bader_charge_without_and_with_the_hole_e": [-1.39, -1.38], "species'_gain_of_bader_electrons_with_the_hole": 0.28, "correction_for_the_hole's_images_already_included_eV": 2.41}}, {"line": "Si 2p3/2", "atom": "Si2", "which_is": "surface Si bonded to 2 Si and Ge, and to N of the species", "atoms_like_it_with_itself": 1, "bond_lengths_ang": {"Si": [2.35, 2.36], "Ge": [2.51], "species N": [1.96]}, "height_over_the_clean_face's_outermost_heavy_atom_ang": -0.7, "binding_energy_eV": {"r²SCAN": 104.9, "HSE06": 104.95, "PBEsol": 104.93}, "shifts": [{"from": "the substrate's own line", "eV": {"r²SCAN": 0.69, "HSE06": 0.72, "PBEsol": 0.64}, "initial-state_part_in_r²SCAN_eV": 0.48, "final-state_part_in_r²SCAN_eV": 0.21}], "in_r²SCAN": {"bader_charge_without_and_with_the_hole_e": [0.23, -0.47], "correction_for_the_hole's_images_already_included_eV": 2.21}}], "agreement_of_the_functionals": {"shifts_whose_sign_they_agree_on": 2, "shifts_whose_sign_they_disagree_on": 0, "their_mean_span": "0.16 eV, or 16% of the shifts' mean size"}, "clean_face's_top_atoms'_binding_energies_in_r²SCAN_eV": ["Si bonded to 3 Ge, 0.9 Å deep: 104.36", "Si bonded to Si and 2 Ge, 0.9 Å deep: 104.31", "Si bonded to 2 Si and Ge, 0.9 Å deep: 104.28", "Si bonded to Si and 3 Ge, 1.6 Å deep: 104.17"], "structure": {"about": "In Å, with z along the outward normal. The atoms with lines are numbered, and the rest of the species and the slab's nearest atoms follow.", "cell_ang": [[11.067, 0.0, 0.0], [0.0, 11.067, 0.0], [0.0, 0.0, 22.0]], "atoms": ["N1 0.00 0.00 0.00", "Si2 0.54 -0.74 -1.73", "H -0.27 -0.73 0.65", "H 0.78 0.52 0.40", "H -0.78 0.65 -0.10", "Si 1.48 1.14 -2.79", "Si -1.39 -1.73 -2.65", "Ge 2.34 -2.35 -1.08", "Ge 3.09 2.01 -1.10", "Si 2.73 -0.21 -4.25", "Ge -0.07 -2.94 -4.22", "Ge -3.18 3.12 -1.07"]}, "run_times": ["the ground state of a slab in VASP, in PBEsol and then r²SCAN, with its answer to a field (76 atoms): 628 s on 16 vCPUs (Intel Xeon).", "the ground state of a slab in VASP, in PBEsol and then r²SCAN and then HSE06 (76 atoms): 952 s on 16 vCPUs (Intel Xeon).", "a core hole of a slab in VASP, in PBEsol and then r²SCAN, 2 runs (76 atoms): 366 to 486 s each on 16 vCPUs (AMD EPYC).", "a core hole of a slab in VASP, in PBEsol and then r²SCAN and then HSE06, 2 runs (76 atoms): 627 to 772 s each on 16 vCPUs (AMD EPYC, Intel Xeon)."]}